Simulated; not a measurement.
{"formula": "Cu0.35Ag0.65GaTe2", "space_group": "I-42d", "property": "random alloy", "of": {"alloy": "Cu1-xAgxGaTe2", "x": 0.65}, "method": {"name": "r²SCAN+rVV10 on a special quasirandom cell of 80 atoms, at 0 K and without the entropy of mixing; the gap is HSE06's without spin–orbit coupling, self-consistent on one k-point, plus what a dense mesh adds in the end members, and with degenerate band edges averaged", "program": "The DFT code, and icet 4.0 for the arrangement", "known_error": "In our tests on 14 alloys of tetrahedral semiconductors, the gap (with spin–orbit coupling, where that was calculated) was on average 0.2 eV narrower than the measured one (mostly at low temperature); outside the nitrides the bowing was on average 0.1 eV off, and usually too small; and six alloys' interaction parameters lay on average 0.03 eV from those fitted to phase diagrams, usually above."}, "notes": ["The gap with spin–orbit coupling is HSE06's, less the 0.18 eV that the coupling takes from the end members' gaps in r²SCAN+rVV10, in proportion.", "The distances are means over each shared site's 4 nearest atoms.", "The formation energy is relative to fcc Ag, fcc Cu, α-Ga and trigonal Te."], "structure": {"cell": {"a": 6.194, "c": 12.08}, "sites": [[{"Cu": 0.35, "Ag": 0.65}, "4a", 0, 0, 0], ["Ga", "4b", 0, 0, 0.5], ["Te", "8d", 0.2577, 0.25, 0.125]], "relaxed_in": "r²SCAN+rVV10", "starting_structure": "one between the relaxed CuGaTe2 and AgGaTe2, both begun in the structure of CuGaTe2, which is a calculated one from the Materials Project"}, "values": {"band_gap_eV": 1.25, "band_gap_with_spin_orbit_eV": 1.07, "gap_type": "direct", "valence_top_at": "Γ", "conduction_bottom_at": "Γ", "bowing_at_this_x_eV": 0.21, "end_members_gaps_in_this_structure_eV": {"CuGaTe2": 1.39, "AgGaTe2": 1.25}, "mixing_energy_meV_per_atom": 5.7, "interaction_parameter_eV_per_shared_site": 0.1, "formation_energy_eV_per_atom": -0.302, "density_g_per_cm3": 5.98, "volume_Å3_per_atom": 28.97, "volume_above_vegards_law_percent": 0.0, "mean_nearest_neighbour_distances_Å": {"Cu–Te": 2.58, "Ag–Te": 2.75}}, "ground_state": {"method": "r²SCAN+rVV10", "program": "dft", "energy_above_hull_meV_per_atom": 6}, "notes_on_the_results": {"notes": ["The structure is the supercell's average, in CuGaTe2's symmetry, and the atoms lie up to 0.18 Å from its sites. A learned potential took the relaxation's first steps, and DFT finished it."]}, "run_times": {"this_property": ["r²SCAN+rVV10 single point, 4 runs (8 atoms): from 6 s (75 k-points) to 12 s (75 k-points, spin-polarised) on 4 vCPUs (AMD EPYC), summing to 37 s.", "r²SCAN+rVV10 relaxation (8 atoms, 5×5×5 k-mesh, 5 steps): 11 s on 4 vCPUs (AMD EPYC).", "r²SCAN+rVV10 single point with band energies, 2 runs (8 atoms, 147 k-points): 7 s (bands at 3 k-points) and 17 s (bands at 70 k-points) on 4 vCPUs (AMD EPYC).", "r²SCAN+rVV10+SOC single point with band energies, 2 runs (8 atoms, 75 k-points): 14 s (bands at 8 k-points) and 35 s (with a search for the band edges over many further k-points) on 16 vCPUs (Intel Xeon).", "The learned potential PET-MAD, first guess at the structure, which DFT may not use (8 atoms): 17 s on 4 vCPUs (AMD EPYC).", "r²SCAN+rVV10 single point, 7 runs (8 atoms): from 11 s (36 k-points, spin-polarised) to 20 s (80 k-points) on 4 vCPUs (AMD EPYC), summing to 1.7 min.", "r²SCAN+rVV10 relaxation, 2 runs (8 atoms): 12 s (36 k-points, 4 steps) and 15 s (75 k-points, 5 steps) on 4 vCPUs (AMD EPYC).", "r²SCAN+rVV10 relaxation (80 atoms, 2×2×2 k-mesh, 5 steps): 2.4 min on 16 vCPUs (AMD EPYC).", "r²SCAN+rVV10 single point with band energies, 4 runs (8 atoms): from 8 s (10 k-points, bands at 3 k-points) to 22 s (5×5×5 k-mesh, bands at 61 k-points) on 4 vCPUs (AMD EPYC), summing to 48 s.", "r²SCAN+rVV10 single point with band energies (80 atoms, 1 k-point, bands at 1 k-point): 24 s on 16 vCPUs (AMD EPYC).", "The learned potential PET-MAD, relaxations of the shaken end members, with the choice of their supercell (80 atoms): 2.0 min on 4 vCPUs (AMD EPYC).", "HSE06 single point with band energies, 4 runs (8 atoms, bands at 3 k-points): from 20 s (10 k-points) to 26 s (75 k-points) on 16 vCPUs (AMD EPYC), summing to 90 s.", "icet and the learned potential PET-MAD, search for a special quasirandom structure, and its relaxation to start DFT from (80 atoms): 74 s on 4 vCPUs (AMD EPYC).", "r²SCAN+rVV10+SOC single point with band energies, 2 runs (8 atoms, 10 k-points, bands at 3 k-points): 20 to 21 s each on 4 vCPUs (AMD EPYC).", "HSE06 single point with unfolded bands (80 atoms, 1 k-point, bands at 1 k-point): 19 min on 32 vCPUs (AMD EPYC).", "Together these used 12 vCPU-hours.", "Of these, the runs added for a random alloy's supercell (methods run: r²SCAN+rVV10, a learned potential, HSE06, r²SCAN+rVV10+SOC) used 12 vCPU-hours.", "A calculation may also rest on runs that weren't added for it.", "Its runs, timed or not, include those on its pure end members."]}}